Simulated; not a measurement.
{"formula": "MoSeS", "space_group": "P-6m2", "property": "point defect", "of": {"defect": "Nb on Mo's site", "site": ["Mo", "1a", 0, 0, 0]}, "method": {"name": "DD-RSH-CAM supercell at one k-point, with the atoms held where r²SCAN+rVV10 left them after a search in PBEsol, and corrected for its size", "program": "VASP 6.6.1, with our DFT code for the band gap and the permittivities, and pydefect 0.10.1 for the correction", "known_error": "Four deep acceptors' levels were 0.4 to 1.2 eV deeper than measured."}, "notes": ["Where Nb has a partly filled d or f shell, its levels are less sure, since its structures and spins come from semilocal functionals, and a hybrid too can misplace such a shell.", "Each charge's spin was chosen at a k-point that splits degenerate levels, and in PBEsol unless another came close there, so a higher one may be the true one. Only the nearest neighbours are listed, so longer bonds may be left out."], "caution": "Some of these results are doubtful; see the notes after them.", "values": {"host_band_gap_eV": 1.01, "stable_charges": [0, -1], "transition_levels": [{"charges": "0/-1", "above_valence_band_eV": null, "below_conduction_band_eV": null}]}, "structure": {"cell": {"a": 3.237, "c": 12.766}, "sites": [["Mo", "1a", 0, 0, 0], ["Mo", "1d", "1/3", "2/3", 0.5], ["Se", "2g", 0, 0, 0.3683], ["S", "2h", "1/3", "2/3", 0.1204]], "relaxed_in": "r²SCAN+rVV10", "starting_structure": "a calculated one from the Alexandria database"}, "ground_state": {"method": "r²SCAN+rVV10", "program": "our DFT code", "energy_above_hull_meV_per_atom": 13, "magnetic_order": "none"}, "notes_on_the_results": {"notes": ["Charges from +1 to −1 were calculated, in a supercell of 54 atoms whose images lie 9.7 Å apart. There, at one mean-value k-point, away from Γ, VASP relaxed ten defect structures with PBEsol, and then, with r²SCAN+rVV10, the best at each charge that the defect held. A relaxation stops, often at its first step in the second functional, once it is predicted to gain under 4 meV more in the first or 8 meV in the second, and that gain is counted. One that runs out of steps may have up to 50 meV left. The size correction (after Kumagai and Oba) uses a static permittivity of 6.4 to 15.8 by axis. Of two sites it is on the one that is lowest at a charge of +1, by 0.71 eV in PBEsol. Its other charges were started only there, and on another site its levels may differ.", "VASP then ran DD-RSH-CAM on three of the defect's structures and on the perfect cell, with the atoms held. Those are the states that were stable in r²SCAN or might become so, with any other spin that lay lowest in PBEsol but that neither of the two could hold, and the hybrid hasn't tested any other charge. The valence-band top is the perfect cell's highest level, moved by r²SCAN's step from its k-point to the true top, and the gap of 1.0 eV is DD-RSH-CAM's by our DFT code. DD-RSH-CAM's share of exact exchange falls from 100% at short range to 8% at long range, which is the inverse of the crystal's electronic permittivity, and is half way between at 0.4 Å. Where a band edge is made of d levels whose shell isn't full, DD-RSH-CAM's gap can be far too wide: by 1 to 3 eV in the monoxides from MnO to NiO (Liu et al., 2020, J. Phys.: Condens. Matter 32, 015502). In our tests it is 0.7 eV too wide in TiO₂, whose shell is empty, and in LiCoO₂, whose cobalt has no moment, it is 6.5 eV where HSE06 gives 4.2.", "A carrier is widely spread in the hybrid. In so small a cell its exchange with itself and the size correction then make its level too deep, so that isn't settled. In our tests such acceptors came out 0.15 to 0.35 eV deeper than measured.", "As the Fermi level rises through the gap, the defect's charge goes from 0 to −1. (0/−1) isn't settled, and came out 0.24 eV above the valence-band top and 0.77 eV below the conduction-band bottom. No positive state was found to be stable in the gap (though the crossing (+1/0) lies only 0.02 eV inside the valence band).", "Counting from the valence-band top, the study from r²SCAN+rVV10's energies, in HSE06's gap of 1.0 eV, has (0/−1) shallow, about 0.081 eV from the valence-band top by a hydrogen-like model.", "At a charge of 0, with one unpaired electron and 69% of the atoms' spin on six Mo and one Nb, it has 6 S at 2.47 Å, where Mo had 6 S at 2.42 Å. At a charge of −1, it has 6 S at 2.47 Å, where Mo had 6 S at 2.42 Å.", "At a charge of 0 a carrier has a wide orbital, which in so small a cell gains up to 0.15 eV too much by exchange with itself, so it may be bound that much less.", "The remaining notes are on the crystal's structure and ground state.", "At its size, the gap in r²SCAN+rVV10 is typically 20 to 40% too narrow, by our tests, and can be under half the real one."]}, "run_times": {"this_property": ["Our DFT code, r²SCAN DFPT permittivity and Born charges with their ground state (6 atoms, 300 k-points, further k-points of its own for the field's response): 13 s on 16 vCPUs (AMD EPYC).", "Our DFT code, RPA@r²SCAN dielectric matrix at one q-point with its ground state (6 atoms, 9 k-points, 1,040 empty bands, 150 eV screening cutoff): 27 s on 16 vCPUs (AMD EPYC).", "Our DFT code, DD-RSH-CAM single point, 2 runs (6 atoms, 243 k-points): 34 to 37 s each on 16 vCPUs (AMD EPYC).", "Our DFT code, DD-RSH-CAM's screened stand-in single point with band energies (6 atoms, 243 k-points, bands at 2 k-points): 52 s on 16 vCPUs (AMD EPYC).", "Our DFT code, r²SCAN single point, 2 runs (6 atoms): 5 s (98 k-points) and 7 s (432 k-points) on 4 vCPUs (AMD EPYC).", "Our DFT code, r²SCAN single point with band energies, 3 runs (6 atoms): from 6 s (300 k-points, bands at 13 k-points) to 13 s (300 k-points, bands at 124 k-points) on 4 vCPUs (AMD EPYC), summing to 30 s.", "Our DFT code, HSE06 single point with band energies (6 atoms, 243 k-points, bands at 2 k-points): 40 s on 16 vCPUs (AMD EPYC).", "Our DFT code, HSE06 single point (6 atoms, 243 k-points): 28 s on 16 vCPUs (AMD EPYC).", "Our DFT code, r²SCAN DFPT Γ-point phonons, permittivity and Born charges with their ground state (6 atoms, 300 k-points, further k-points of its own for the field's response): 24 s on 16 vCPUs (AMD EPYC).", "pydefect, finite-size charge corrections, 12 runs: 2 to 3 s each on 4 vCPUs (AMD EPYC), summing to 28 s.", "Its runs, timed or not, include those on the perfect crystal, and the semilocal search for the defect's structures."]}}